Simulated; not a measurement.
{"formula": "RbLiSO4", "space_group": "P2_1/c", "property": "dielectric response", "method": {"name": "r²SCAN perturbation theory, at 0 K", "program": "dft", "known_error": "In our tests against measurements, in r²SCAN, electronic permittivities of main-group and closed-shell compounds were typically 4% too high (65 crystals), and static ones under 20 were 4% off (85, mostly measured at room temperature)."}, "notes": ["The indices and the reflectance, at normal incidence, hold well below the gap and above the vibrations, and the polarisability is by Clausius and Mossotti's relation. A single permittivity is a mean over directions, and the single index and the reflectance follow from the mean electronic permittivity. The principal indices are listed lowest first, and the birefringence is their spread.", "Tensors have x along a and y in the plane of a and b, and a Born tensor is that of the atom at its site's listed position, with a row for each direction of the field. An element's sites are numbered in the structure's order.", "The listed frequencies are harmonic, at Γ and transverse, with each degenerate set given once. Stability away from Γ wasn't calculated.", "The remaining notes are on the crystal's structure and ground state.", "The gap in r²SCAN is typically 20 to 30% too narrow, by our tests."], "structure": {"cell": {"a": 5.278, "b": 8.757, "c": 10.483, "beta": 119.88}, "sites": [["Rb", "4e", 0.0035, 0.0054, 0.2705], ["Li", "4e", 0.3343, 0.6804, 0.591], ["S", "4e", 0.3293, 0.2051, 0.076], ["O", "4e", 0.0444, 0.2353, 0.5503], ["O", "4e", 0.335, 0.0375, 0.0908], ["O", "4e", 0.3673, 0.2476, 0.9495], ["O", "4e", 0.4295, 0.7279, 0.788]], "relaxed_in": "r²SCAN", "starting_structure": "a measured one from the Crystallography Open Database"}, "values": {"static_permittivity": 5.82, "electronic_permittivity": 2.22, "ionic_permittivity": 3.61, "refractive_index": 1.49, "principal_refractive_indices": [1.486, 1.489, 1.49], "birefringence": 0.004, "reflectance_below_the_gap": 0.039, "electronic_polarisability_Å3_per_formula_unit": 7.23, "static_permittivity_tensor": [[5.69, 0, -0.51], [0, 5.65, 0], [-0.51, 0, 6.13]], "electronic_permittivity_tensor": [[2.21, 0, 0.01], [0, 2.22, 0], [0.01, 0, 2.22]], "born_charges_e": [{"site": "Rb", "mean": 1.23, "tensor": [[1.2, 0, -0.02], [0, 1.3, 0.02], [0.05, 0.03, 1.2]]}, {"site": "Li", "mean": 1.1, "tensor": [[1.13, -0.02, 0.1], [-0.03, 1.06, 0.11], [-0.1, 0.01, 1.11]]}, {"site": "S", "mean": 3.35, "tensor": [[3.36, -0.01, 0.08], [0.03, 3.29, 0.18], [-0.02, 0.08, 3.4]]}, {"site": "O1", "mean": -1.41, "tensor": [[-2.03, -0.36, -0.23], [-0.33, -1.13, 0.01], [-0.17, 0, -1.07]]}, {"site": "O2", "mean": -1.42, "tensor": [[-1.03, -0.02, -0.02], [-0.05, -2.26, 0.08], [0.01, 0.08, -0.98]]}, {"site": "O3", "mean": -1.42, "tensor": [[-1.46, -0.11, 0.5], [-0.09, -1.08, 0.2], [0.57, 0.24, -1.72]]}, {"site": "O4", "mean": -1.43, "tensor": [[-1.18, -0.19, -0.4], [-0.18, -1.18, -0.58], [-0.34, -0.48, -1.93]]}], "infrared_active_frequencies_cm-1": [55, 60, 61, 78, 80, 95, 99, 100, 107, 109, 137, 140, 164, 166, 179, 394, 404, 405, 421, 432, 449, 460, 470, 480, 486, 613, 618, 621, 626, 627, 634, 1005, 1007, 1097, 1113, 1114, 1127, 1177, 1188], "permittivity_that_each_adds": [0.2, 0.0, 0.74, 0.22, 0.14, 0.21, 0.21, 0.43, 0.14, 0.22, 0.03, 0.04, 0.02, 0.0, 0.0, 0.17, 0.1, 0.01, 0.06, 0.13, 0.03, 0.0, 0.08, 0.0, 0.07, 0.02, 0.01, 0.01, 0.01, 0.02, 0.01, 0.0, 0.0, 0.1, 0.0, 0.1, 0.09, 0.0, 0.01], "other_optical_frequencies_cm-1": [31, 47, 64, 64, 72, 79, 81, 82, 86, 115, 118, 126, 129, 135, 150, 155, 195, 200, 382, 383, 408, 408, 430, 439, 473, 476, 479, 484, 615, 619, 626, 626, 641, 653, 1003, 1006, 1101, 1110, 1117, 1148, 1152, 1193], "highest_polar_longitudinal_frequency_cm-1": 1217}, "ground_state": {"method": "r²SCAN", "program": "dft", "energy_above_hull_meV_per_atom": 0, "magnetic_order": "none"}, "notes_on_the_results": {"notes": ["Of the 3.61 that the ions add to the mean permittivity, 0.74 comes from the vibration at 61 cm⁻¹ (kinetic energy 69% O and 23% Rb) and 0.43 from that at 100 cm⁻¹ (44% Rb, 40% O and 14% S). The lowest vibration that adds 0.1 or more is at 55 cm⁻¹ (48% Rb and 40% O), and adds 0.20. The polar vibrations' mean frequency, weighted by what each adds and taken over inverse squares, is 90 cm⁻¹.", "The lowest optical vibration's kinetic energy is 49% O and 39% Rb, and the highest one's 56% O and 44% S.", "The structure's symmetry forbids piezoelectricity."]}, "run_times": {"this_property": ["r²SCAN DFPT Γ-point phonons, permittivity and Born charges with their ground state (28 atoms, 24 k-points, further k-points of its own for the field's response): 55 s on 16 vCPUs (AMD EPYC)."]}}